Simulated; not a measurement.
{"material": "amorphous Sn₆₈Zn₂₃Hf₉ oxide", "nominal_atomic_percent": {"Hf": 3.25, "O": 63.9, "Sn": 24.55, "Zn": 8.3}, "how_its_cells_were_made": "The learned potential PET-MAD-S 1.6 cooled 6 melts of about 100 atoms (starting temperature 3300 to 3800 K) at 73 to 250 K/ps, with its pressure corrected to DFT's, to 45% of their starting temperature, and then to 300 K in a few ps. VASP, in r²SCAN+rVV10 without spin, then relaxed each glass's atoms and volume at 0 K. Springs kept the hot anions from pairing. So fast a quench leaves more disorder than a real glass has, and the composition may really crystallise or unmix.", "cell": "Number 2 of 6. One cell's values scatter about the glass's.", "atoms_in_the_cell": {"Hf": 3, "O": 62, "Sn": 24, "Zn": 8}, "structure": {"method": "A learned potential's quench, last relaxed in r²SCAN+rVV10 by our DFT code.", "cubic_cell_side_angstrom": 10.71, "positions_angstrom": {"Hf": [[3.68, 4.11, 8.88], [5.18, 2.46, 1.44], [7.52, 7.36, 1.24]], "O": [[0.77, 1.24, 6.63], [8.57, 5.72, 1.6], [8.33, 7.95, 8.28], [7.57, 9.08, 2.58], [6.05, 10.13, 5.74], [7.08, 6.7, 3.72], [6.26, 0.56, 8.51], [0.29, 8.16, 7.77], [3.74, 9.19, 0.49], [10.68, 2.98, 8.28], [5.47, 7.42, 5.82], [9.3, 0.19, 2.06], [5.44, 7.07, 1.64], [8.21, 2.09, 7.81], [7.3, 5.55, 6.89], [1.1, 4.65, 5.72], [9.84, 6.66, 5.78], [7.35, 2.04, 0.41], [5.43, 0.49, 0.75], [3.6, 0.15, 9.17], [2.92, 9.35, 6.77], [2.32, 7.07, 1.61], [9.3, 7.85, 0.27], [6.99, 9.26, 0.05], [9.06, 2.98, 2.66], [6.48, 3.98, 1.96], [9.39, 0.06, 9.93], [6.85, 6.56, 10.22], [1.55, 0.64, 1.35], [6.22, 1.98, 5.54], [3.19, 0.77, 5.23], [3.94, 1.48, 2.86], [7.8, 4.18, 9.7], [0.59, 5.57, 0.5], [1.49, 4.87, 3.04], [6.75, 4.37, 4.54], [4.27, 4.46, 4.84], [3.92, 6.71, 3.66], [1.73, 5.06, 8.35], [1.14, 0.22, 8.86], [8.36, 8.82, 5.03], [0.34, 10.05, 4.52], [10.33, 7.79, 2.94], [6.57, 1.36, 2.94], [2.17, 3.53, 10.5], [8.58, 0.96, 4.95], [2.17, 7.05, 5.89], [9.24, 3.86, 5.05], [0.88, 8.76, 10.49], [5.08, 9.5, 3.43], [2.96, 2.52, 7.7], [2.45, 9.34, 3.31], [4.91, 8.28, 8.82], [4.16, 5.75, 7.59], [9.95, 5.63, 8.65], [4.9, 2.92, 10.24], [4.05, 4.17, 2.1], [9.13, 10.35, 7.27], [10.05, 3.04, 0.28], [5.51, 3.63, 7.97], [3.7, 5.57, 10.34], [0.72, 1.96, 3.56]], "Sn": [[0.59, 6.23, 7.15], [2.16, 10.3, 10.49], [3.83, 8.26, 2.3], [2.16, 0.62, 3.32], [2.5, 5.03, 1.17], [10.05, 1.14, 8.35], [6.68, 2.54, 9.14], [5.07, 0.71, 4.41], [7.4, 0.12, 1.31], [8.27, 5.62, 5.15], [2.59, 5.46, 4.62], [4.03, 7.68, 7.11], [7.97, 5.99, 8.7], [9.45, 9.46, 3.47], [7.39, 0.59, 6.69], [0.36, 7.4, 1.19], [2.61, 0.57, 7.36], [5.42, 5.32, 3.19], [8.31, 3.86, 0.98], [6.45, 8.51, 4.52], [7.74, 2.62, 4.16], [0.39, 4.22, 9.73], [5.32, 9.99, 9.82], [9.79, 8.9, 9.33]], "Zn": [[1.79, 8.88, 5.16], [5.5, 4.66, 6.37], [9.33, 8.45, 6.62], [10.51, 1.68, 1.6], [10.45, 1.13, 5.09], [1.32, 3.18, 6.87], [0.0, 3.85, 3.75], [4.96, 6.91, 10.22]]}}, "density": {"method": "The volume that VASP's r²SCAN+rVV10 gave after the learned potential's quench.", "known_error": "It was 4% from the measured density (root mean square) in 45 oxide glasses and dense films.", "g_per_cm3": 6.62}, "thermal_conductivity": {"method": "Calculated by the harmonic theory of Allen and Feldman, in r²SCAN+rVV10 without spin, by our plane-wave PAW DFT code. That relaxed the cell's atoms again at its volume, to 0.003 eV/Å, and found its force constants by perturbation theory, at 500 eV and Γ. They were interpolated to 4×4×4 wavevectors, with the long-ranged forces of the Born charges. A mode's diffusivity sums its couplings to the others by the heat flux, and we gave that sum's delta function a Gaussian's standard deviation of 1.1 meV, which is four spacings of the lower half of the modes. The modes have Bose–Einstein statistics, and the structure is frozen at every temperature. Anharmonicity, the long free paths of sound waves, any electrons' heat and a film's interfaces are left out.", "known_error": "It usually reads low, and it failed its check on films. For about 55 bulk oxide glasses at room temperature, it gave a median 0.8 of the measured value, and 0.65 to 1.1 for eight in ten. About a quarter of those were measured as diffusivities, which we multiplied by our own heat capacities. For 19 oxide and nitride films the median was 0.8 too, but that range was 0.5 to 1.6, and it predicted the changes between one laboratory's films no better than assuming none. In–Zn and In–Ga–Zn oxides read 0.45 to 0.75, and no oxide of Hf or Zr could be checked. Other temperatures are nearly unchecked, and the cold values can be much lower still, as Si₃N₄'s was at 100 K.", "at_300_k_w_per_m_k": 0.825, "along_x_y_and_z_at_300_k_w_per_m_k": [0.859, 0.804, 0.811], "by_temperature_w_per_m_k": {"100 K": 0.444, "150 K": 0.595, "200 K": 0.7, "250 K": 0.773, "300 K": 0.825, "400 K": 0.888, "500 K": 0.923, "600 K": 0.944}}, "dielectric_response": {"method": "Perturbation theory in r²SCAN+rVV10 by our DFT code, on a shifted 2×2×2 mesh, with the ions' part from the harmonic modes at Γ. One soft mode can dominate that part in a cell.", "known_error": "These weren't themselves checked against measurements. In 356 oxide cells both constants were a median 2% above those of a method in VASP, whose static constant erred by about 25% against measured oxides. That one was 1.6 to 1.8 times too high for five of nine films with much La or Zr, and only 0.4 to 0.6 of the four highest measured constants, those of Nb₂O₅, SrTa₂O₆, LaLuO₃ and a bismuth borate.", "electronic_dielectric_constant": 4.23, "static_dielectric_constant": 13.2, "mean_born_charges_e": {"Hf": 4.99, "O": -2.1, "Sn": 4.06, "Zn": 2.21}}, "notes_on_the_results": {"remarks": ["1 of the 6 melts showed Bragg peaks at first, and ended amorphous only when cooled again, faster."]}, "run_times": ["r²SCAN+rVV10 relaxation, perturbation theory with a field and Allen–Feldman sums in our DFT code (97 atoms): 871 s on 16 vCPUs (AMD EPYC)."]}